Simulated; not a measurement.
{"formula": "Sc2Rh12Si7", "space_group": "P-3", "property": "optical response and colour of a metal", "method": {"name": "r²SCAN", "program": "dft", "known_error": "In our tests on 21 metals, its reflectance near 633 nm missed the measured one by 4 percentage points in the median, but by 19 to 28 in copper, TiN and AuAl₂, and in an earlier test by 38 in VN."}, "notes": ["The spectrum is that of independent particles, without local fields or spin–orbit coupling. The free electrons' damping isn't calculated, but taken as 0.1 eV. The transitions between bands are smeared by 0.1 eV, and their lifetimes, which would smooth peaks and dips, are left out.", "A reflectance is a flat surface's at normal incidence, and the colour is that of its mirror reflection in daylight. They and ε are means over polarisations. The film is free-standing and has that mean ε, and the sunlight is AM1.5G. The sphere is far smaller than the wavelength, and a value for a range is a mean over photon energy.", "The lowest plasmon is taken as the first energy at which ε₁ rises through zero with an ε₂ under 2, or under 5 if that zero is sharp. The strongest peak of energy loss can lie far higher. Over 8 eV ε₁ often grazes zero, so the plasmon can be many eV wide, and another zero could have counted. Its energy hasn't been tested against measurement."], "structure": {"cell": {"a": 9.608, "c": 3.776}, "sites": [["Sc", "2d", "1/3", "2/3", 0.2495], ["Rh", "6g", 0.0655, 0.4455, 0.7485], ["Rh", "6g", 0.1193, 0.2635, 0.2446], ["Si", "1a", 0, 0, 0], ["Si", "6g", 0.1137, 0.7092, 0.7488]], "relaxed_in": "r²SCAN", "starting_structure": "a calculated one from the Alexandria database"}, "values": {"unscreened_plasma_energy_of_free_electrons_eV": 2.42, "least_unscreened_plasma_energy_over_polarisations_eV": 2.18, "polarisation_of_plasmon_and_onset": "along c", "lowest_plasmon_eV": 20.6, "interband_onset_eV": null, "reflectance_percent": {"450 nm": 52, "550 nm": 58, "633 nm": 59, "650 nm": 58}, "permittivity_at_633_nm": {"ε1": -2.0, "ε2": 25}, "interband_ε2": {"0.5 eV": 60, "0.75 eV": 53, "1 eV": 49, "1.25 eV": 39, "1.5 eV": 34, "2 eV": 24, "3 eV": 11, "5 eV": 8.4}, "plasmonic_quality_−ε1/ε2_at_633_nm": 0.08, "colour_CIELAB": {"L*": 81, "a*": -1, "b*": 5, "C*": 5}, "sunlight_absorbed_by_an_opaque_piece_percent": 40, "daylight_through_a_10_nm_film_percent": 21, "width_of_hyperbolic_range_eV": 0.0, "absorption_of_a_small_sphere_in_water_um2_per_um3": {"400 to 700 nm": 17, "700 to 1350 nm": 4.1}, "mean_interband_ε2_from_800_to_2500_nm": 46}, "ground_state": {"method": "r²SCAN", "program": "dft", "energy_above_hull_meV_per_atom": 10, "magnetic_order": "none"}, "notes_on_the_results": {"notes": ["The free electrons' plasma energy is 2.42 eV (2.2 across c and 2.8 along c). The plasmon is given for light polarised along c, where the crystal conducts best. That polarisation's ε₁ first rises through zero at 0.47 eV, but with an ε₂ of 54 that is too damped to count as a plasmon. The lowest zero that is sharp, or has little loss, is the plasmon at 20.60 eV.", "For light polarised along c, the ε₂ of the transitions between bands is already over 1 at 0.3 eV, the lowest energy that is looked at, so no onset is given. A clear window, in which it stays under 1 just above the plasmon, is looked for only where the plasmon lies under 5 eV.", "At 633 nm, depending on the polarisation, it reflects 59% across c and 57% along c, a contrast of 3 points by the unrounded values.", "The absorption of a small sphere of it in water has no strong, clear peak between 0.5 and 5 eV, but rises to 52 μm² per μm³ by 5 eV. The sphere's plasmon needs ε₁ near −3.5 and a small ε₂.", "From 3.35 eV to 4.10 eV, ε₁ is negative for one polarisation and positive for another, and that is the widest of several such stretches. But to count as hyperbolic it has to be larger in size than ε₂ in both, and no such range is 0.05 eV wide. Within that stretch it comes nearest at 3.75 eV, where ε is −0.73 + 9.7i across c and 0.72 + 9.9i along c."]}, "run_times": {"this_property": ["r²SCAN single point with independent-particle optics (21 atoms, 252 k-points, 63-point k-mesh for the optics, 291 bands, k·p interpolation between the k-points): 72 s on 16 vCPUs (AMD EPYC)."]}}